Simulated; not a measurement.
{"formula": "Ca4NF5", "space_group": "Immm", "property": "band gap under pressure", "method": {"name": "r²SCAN, from cells of slightly less and more volume with the shape and atoms relaxed, at 0 K", "program": "dft", "known_error": "In our tests of r²SCAN on nine mostly stiff crystals without moments, the gap's dE/d ln V was on average 1.0 eV from the measured one and its dE/dP 7 meV per GPa, though a soft crystal's error per GPa can be many times that."}, "notes": ["The remaining notes are on the crystal's structure and ground state.", "The gap of a halide in r²SCAN is typically 25 to 35% too narrow, by our tests."], "values": {"gap_slope_with_pressure_meV_per_GPa": 38.7, "gap_slope_with_log_volume_eV": -2.79, "least_direct_gap_slope_with_log_volume_eV": -2.79, "hydrostatic_bulk_modulus_GPa": 72.2}, "structure": {"cell": {"a": 3.558, "b": 6.419, "c": 13.061}, "sites": [["Ca", "4g", 0, 0.254, 0], ["Ca", "4i", 0, 0, 0.3105], ["N", "2c", 0.5, 0.5, 0], ["F", "2b", 0, 0.5, 0.5], ["F", "8l", 0, 0.2644, 0.175]], "relaxed_in": "r²SCAN", "starting_structure": "a calculated one from the Alexandria database"}, "ground_state": {"method": "r²SCAN", "program": "dft", "energy_above_hull_meV_per_atom": 39, "band_gap_eV": 2.77, "magnetic_order": "none"}, "notes_on_the_results": {"notes": ["With 2% less and more volume (steps of 0.02 in ln V), and the shape and atoms relaxed, the pressure changes by +1.52 and −1.36 GPa, which is a bulk modulus of 72.2 GPa. Each 1% of volume changes a by 0.27%, b by 0.41% and c by 0.32%.", "The r²SCAN gap changes by +58 meV when squeezed and by −54 meV when stretched, so dE/d ln V is −2.79 eV and dE/dP is 38.7 meV per GPa.", "The gap stays direct, so the least direct gap has nearly the same slope."]}, "run_times": {"this_property": ["r²SCAN relaxation in a fixed cell, 6 runs (10 atoms, 288 k-points): from 6 s (1 step) to 11 s (4 steps) on 16 vCPUs (AMD EPYC), summing to 57 s.", "r²SCAN single point with band energies, 3 runs (10 atoms, bands at 58 k-points): from 13 s to 14 s (both of those: 60 k-points) on 4 vCPUs (AMD EPYC), summing to 41 s.", "Together these used 18 vCPU-minutes."]}}